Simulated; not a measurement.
{"formula": "Ni7(TeO3)6Cl2", "space_group": "R-3", "property": "altermagnetism and spin splitting", "method": {"name": "r²SCAN+U (U = 2.4 eV on Ni)", "program": "dft", "known_error": "Its classing of a given order agreed with a second analysis for all 137 antiferromagnets in our tests, so it is as sure as the calculated order and structure."}, "notes": ["The values leave out spin–orbit coupling.", "The remaining notes are on the crystal's structure and ground state.", "In our tests on oxides of divalent Mn or Ni, the gap in r²SCAN with a U was mostly too narrow, by up to 1.8 eV.", "r²SCAN+U can choose the wrong magnetic order, or give one to a crystal that really has none."], "structure": {"cell": {"a": 11.199, "c": 13.491}, "sites": [["Ni", "3a", 0, 0, 0], ["Ni", "18f", 0.0572, 0.1919, 0.8238], ["Te", "18f", 0.0256, 0.5651, 0.269], ["Cl", "6c", 0, 0, 0.2932], ["O", "18f", 0.0094, 0.5693, 0.408], ["O", "18f", 0.0198, 0.6139, 0.9139], ["O", "18f", 0.0488, 0.164, 0.0955]], "relaxed_in": "r²SCAN+U (U = 2.4 eV on Ni)", "starting_structure": "a measured one from the Crystallography Open Database"}, "values": {"is_altermagnet": false, "largest_spin_moment_within_a_sphere_μB": 1.7}, "ground_state": {"method": "r²SCAN+U", "program": "dft", "energy_above_hull_meV_per_atom": 0, "magnetic_order": "antiferromagnetic"}, "notes_on_the_results": {"notes": ["In the calculated order, spins are opposed in all of the Ni2–Ni2 pairs at 2.89 Å and in none of the Ni1–Ni2 pairs at 3.05 Å. An element's sites are numbered as they come in the structure. The real crystal's pattern can be another.", "It isn't an altermagnet, since a translation takes one spin's atoms to the other's, which makes the two spins' bands the same at every k-point. None of the orders that were searched is one."]}}